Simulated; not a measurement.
{"title": "AsH₃(g) + Cl* → AsH₂* + HCl(g), at a surface Ga atom on GaAs(001)-c(4×4)α", "sort": "exchange with a surface group", "process": "epitaxy on GaAs from the vapour, or its doping, pretreatment or contamination", "equation": "AsH₃(g) + Cl* → AsH₂* + HCl(g)", "surface": "GaAs(001)-c(4×4)α: blocks of three Ga–As dimers on a whole layer of As. It is clean but for the reacting site. The site is the two atoms of one dimer (Ga and As), of which the first bears Cl and the second H. The step takes place at the first of those two atoms. That dimer is the middle one of its block. In the equation, * marks a group on the surface.", "molecules": ["arsine"], "series": [{"series": "exchange with a surface group, as the reaction changes (crystal: GaAs; face: (001)-c(4×4)α; cover of the other sites: none; other atom's group: H; at a surface Ga atom)", "what_changes": "the reaction", "here": "AsH₃(g) + Cl* → AsH₂* + HCl(g)"}, {"series": "exchange with a surface group, as the face changes (reaction: AsH₃(g) + Cl* → AsH₂* + HCl(g); crystal: GaAs; cover of the other sites: none; other atom's group: H; at a surface Ga atom)", "what_changes": "the face", "here": "(001)-c(4×4)α"}], "method": {"slab": "The slab has 8 atomic layers, and was built at the bulk's r²SCAN+rVV10 lattice constants. Its lowest two layers are held, as is the underside's ending of H on three dangling bonds in four. The top's reconstruction and cover were chosen, and weren't tested against others. For this record DFT relaxed all but the 28 held atoms of the slab's 76 (Ga₂₇As₃₅H₁₃Cl), in a periodic cell of 11.30 by 11.30 Å at 90° (1.28 nm²) that is 27.5 Å high.", "dft": "Plane-wave PAW DFT in our DFT code, with a cutoff of 510 eV (around which the plane waves fade out), a 2×2 mesh of k-points shifted from Γ by 0.5 and 0.5 of a step, Gaussian smearing of 0.02 eV and a dipole correction. Each gas is one molecule in a box, at the same cutoff. Structures were converged on r²SCAN+rVV10's own forces, to 0.03 eV/Å unless a doubt says otherwise, by our optimiser, in which a learned potential only chooses the next point. Each energy is then a single point with a search for lower electronic states, magnetic ones included. The values in HSE06-D3(BJ), rev-vdW-DF2 and RPBE are such single points on r²SCAN+rVV10's structures, and not those methods' own minima or saddles. RPBE has no dispersion term, so can put a state that dispersion binds, as it does a large adsorbed molecule, far too high.", "search": "Paths were searched with the potential PET-MAD (PET-MAD-S 1.6, learned from r²SCAN without spin), with D3(BJ) added. From 1 choice of reacting atoms it relaxed 112 poses with the bonds half made, tried to climb from 16 of them to saddles, and drove the bonds from 10 other starts, and found 26 paths, repeats included. 6 of the lowest paths were then tried in DFT. The record gives one that runs downhill from the gas if there is one, and otherwise the lowest, preferring those without side reactions. Each saddle has a negative curvature in DFT, and was followed down on both sides. A lower path, or another reaction altogether, may exist. Any barrier between the gas and the path's start wasn't searched for in DFT.", "zero_point_terms": "They are harmonic, from the vibrations of 10 atoms at and around the reacting bonds, with all the others held. Each is for r²SCAN+rVV10's own states, and needn't suit a method whose value is between others.", "warnings": "The optimiser's points go through the program's interface for dynamics, which can warn of a trajectory's energy whenever the search jumps to an unrelated structure. A real change of electronic state at a given structure shows against its single point, and is then listed as a doubt."}, "known_errors": ["This sort of step hasn't been checked against measurements. Where 17 of our saddles' energies from the gas were set against experiments, mostly for small molecules on silicon and metals, r²SCAN+rVV10 was off by 0.38 eV on average (70% of their mean size), and too low in 16. On the same structures the error was 0.30 eV (55%) in rev-vdW-DF2, 0.28 eV (51%) in RPBE.", "In 94 random steps of this kind, a second search with two to four times the tries found a path more than 0.1 eV lower, or one with no barrier, in 6, where barriers averaged 1.0 eV. Six slower ones hadn't ended, and neither search can find a mechanism that wasn't among its routes.", "On our structures, mostly of non-metals, VASP's single points repeated 133 of r²SCAN+rVV10's barriers to 0.008 eV on average (1% of their mean size), and 159 reaction energies to 0.012 eV (1%). A finer k-mesh moved such values by under 0.01 eV on average (under 1%), and by 0.17 eV at most.", "Energies are electronic ones, extrapolated to no smearing, with no zero-point, thermal or entropy terms and no spin–orbit coupling. They hold for this slab and coverage, and the slab's size wasn't varied for this case."], "doubts": ["Some of these results are doubtful; see the notes after them."], "reacting_bonds": {"site_and_mechanism": "the molecule's H atom bonds to the surface group's Cl atom, and the rest of the molecule stays on the surface", "bonds_to_form": ["H78–Cl76"], "bonds_to_break": ["As77–H78"], "pairs_that_the_search_drew_together": ["As77–Ga4"], "bonds_free_to_break_or_stay": ["Ga4–Cl76"]}, "outcome": "One saddle was found on the path.", "values": [{"quantity": "barrier"}, {"quantity": "saddle's energy from the gas"}, {"quantity": "reverse barrier"}, {"quantity": "adsorption energy", "definition": "The energy of the adsorbed complex less that of the reactants apart. It's negative where the gas binds, before it reacts. Only places near the reacting sites were searched.", "eV": {"r²SCAN+rVV10": -0.68, "HSE06-D3(BJ)": -0.82, "rev-vdW-DF2": -0.54, "RPBE": -0.14}, "agreement": "The slab's 3 methods with dispersion agree on the sign, and span 0.28 eV, or 41% of r²SCAN+rVV10's value. RPBE, without dispersion, has the same sign as r²SCAN+rVV10.", "zero_point_term_to_add_eV": {"r²SCAN+rVV10": 0.06}}, {"quantity": "reaction energy", "definition": "The energy of the products apart less that of the reactants apart. It's negative where the step releases energy. The surface after was relaxed from this path's end, and may not be in its lowest form.", "eV": {"r²SCAN+rVV10": 0.46, "HSE06-D3(BJ)": 0.35, "rev-vdW-DF2": 0.41, "RPBE": 0.46}, "agreement": "The slab's 3 methods with dispersion agree on the sign, and span 0.11 eV, or 24% of r²SCAN+rVV10's value. RPBE, without dispersion, has the same sign as r²SCAN+rVV10.", "zero_point_term_to_add_eV": {"r²SCAN+rVV10": -0.02}}, {"quantity": "reaction energy before anything leaves", "definition": "The energy of the path's end less that of the reactants apart.", "eV": {"r²SCAN+rVV10": 0.65, "HSE06-D3(BJ)": 0.5, "rev-vdW-DF2": 0.58, "RPBE": 1.05}, "agreement": "The slab's 3 methods with dispersion agree on the sign, and span 0.15 eV, or 23% of r²SCAN+rVV10's value. RPBE, without dispersion, has the same sign as r²SCAN+rVV10.", "zero_point_term_to_add_eV": {"r²SCAN+rVV10": 0.02}}, {"quantity": "desorption energy of what leaves", "definition": "The energy of the products apart less that of the path's end. It includes the surface's relaxation afterwards, and no barrier to it was searched for.", "eV": {"r²SCAN+rVV10": -0.18, "HSE06-D3(BJ)": -0.15, "rev-vdW-DF2": -0.17, "RPBE": -0.59}, "agreement": "The slab's 3 methods with dispersion agree on the sign, and span 0.03 eV, or 17% of r²SCAN+rVV10's value. RPBE, without dispersion, has the same sign as r²SCAN+rVV10.", "zero_point_term_to_add_eV": {"r²SCAN+rVV10": -0.04}}], "states": {"about": "All of these are r²SCAN+rVV10's, unless a key names another method. An atom's number is its place in the cell, and a bonded neighbour is any atom within about 1.3 times the sum of the covalent radii, which at a saddle can be a mere contact. Energies count from the surface before the step, with any arriving gas far away. An imaginary wavenumber is from DFT's curvature along a direction that the optimiser's model gave, so its size is a lower limit. Stiff vibrations are the harmonic ones above 1300 cm⁻¹, of the atoms around the reacting bonds alone. Bader's charges are left out where their basins were doubtful, and on a slab with covalent bonds between like atoms, where their signs can mislead. Löwdin's are on another scale, and are too positive by the electrons that their orbitals miss, as their mean shows. A slab's gap and edges are those of the whole thin slab at its k-points, surface states and underside included, so they aren't the material's own. Those points omit Γ, so they can overstate even the slab's gap, and serve only to compare states. Where a molecule has no bound empty level, its LUMO is a state of its box. The dipole is the whole cell's, and is positive where its positive end is on top.", "in_order": [{"state": "the surface before the step", "is": "a minimum", "lengths_Å": {"Ga4–Cl76": 2.16}, "stiff_vibrations_per_cm": [2181], "bonded_neighbours_Å": {"Ga4": "Cl76 2.16, As11 2.43, As10 2.43, As6 2.59", "Cl76": "Ga4 2.16"}, "loewdin_charges_e": {"Ga4": 0.31, "Cl76": -0.27, "mean of all atoms": 0.03}, "gap_eV": {"r²SCAN+rVV10": 1.05, "HSE06-D3(BJ)": 1.5}, "band_edges_from_the_vacuum_eV": {"r²SCAN+rVV10": {"highest_filled": -5.29, "lowest_empty": -4.25}, "HSE06-D3(BJ)": {"highest_filled": -5.51, "lowest_empty": -4.01}}, "dipole_e_Å": -0.41}, {"state": "the arriving gas", "is": "a molecule of AsH₃", "lengths_Å": {"As77–H78": 1.52}, "stiff_vibrations_per_cm": [2189, 2204, 2204], "bonded_neighbours_Å": {"As77": "H80 1.52, H79 1.52, H78 1.52", "H78": "As77 1.52"}, "loewdin_charges_e": {"As77": 0.09, "H78": 0.03, "mean of all atoms": 0.04}, "homo_lumo_gap_eV": {"r²SCAN+rVV10": 6.79, "HSE06-D3(BJ)": 6.85}}, {"state": "the adsorbed complex", "is": "a minimum off the path, the lowest that was found with the gas whole, which may lie at another site", "energy_eV": -0.68, "lengths_Å": {"As77–H78": 1.5, "As77–Ga2": 2.63, "As77–As10": 3.85}, "stiff_vibrations_per_cm": [2169, 2238, 2262, 2272], "bonded_neighbours_Å": {"Ga2": "As8 2.42, As10 2.43, As3 2.53, As77 2.63", "As10": "Ga4 2.41, Ga2 2.43, Ga20 2.44, Ga18 2.52", "As77": "H80 1.50, H78 1.50, H79 1.50, Ga2 2.63", "H78": "As77 1.50"}, "loewdin_charges_e": {"Ga2": 0.08, "As10": -0.09, "As77": 0.35, "H78": 0.06, "mean of all atoms": 0.03}, "gap_eV": {"r²SCAN+rVV10": 1.04, "HSE06-D3(BJ)": 1.5}, "dipole_e_Å": 0.05, "other_bonds_since_the_reactants": "Ga2–As77 formed"}, {"state": "the path's start", "is": "a minimum", "energy_eV": -0.41, "lengths_Å": {"H78–Cl76": 3.39, "As77–H78": 1.5, "As77–Ga4": 2.58, "Ga4–Cl76": 2.19}, "other_bonds_since_the_reactants": "Ga4–As6 parted"}, {"state": "the saddle", "is": "a saddle", "energy_eV": 0.85, "lengths_Å": {"H78–Cl76": 1.55, "As77–H78": 1.81, "As77–Ga4": 2.45, "Ga4–Cl76": 2.48}, "angles_deg": {"As77–H78–Cl76": 136, "Ga4–Cl76–H78": 74}, "imaginary_wavenumber_per_cm": 644, "stiff_vibrations_per_cm": [2106, 2213, 2257], "bonded_neighbours_Å": {"Ga4": "As11 2.40, As10 2.40, As77 2.45, Cl76 2.48", "Cl76": "H78 1.55, Ga4 2.48", "As77": "H80 1.50, H79 1.50, H78 1.81, Ga4 2.45", "H78": "Cl76 1.55, As77 1.81"}, "loewdin_charges_e": {"Ga4": 0.25, "Cl76": -0.17, "As77": 0.11, "H78": 0.17, "mean of all atoms": 0.03}, "gap_eV": {"r²SCAN+rVV10": 1.21, "HSE06-D3(BJ)": 1.66}, "dipole_e_Å": 0.03, "other_bonds_since_the_reactants": "Ga4–As6 parted"}, {"state": "the path's end", "is": "a minimum", "energy_eV": 0.65, "lengths_Å": {"H78–Cl76": 1.3, "As77–H78": 2.6, "As77–Ga4": 2.43, "Ga4–Cl76": 2.92}, "stiff_vibrations_per_cm": [2116, 2122, 2194, 2728], "bonded_neighbours_Å": {"Ga4": "As10 2.42, As11 2.42, As77 2.43", "Cl76": "H78 1.30", "As77": "H80 1.51, H79 1.52, Ga4 2.43", "H78": "Cl76 1.30"}, "loewdin_charges_e": {"Ga4": 0.26, "Cl76": -0.08, "As77": -0.03, "H78": 0.26, "mean of all atoms": 0.03}, "gap_eV": {"r²SCAN+rVV10": 1.2, "HSE06-D3(BJ)": 1.65}, "dipole_e_Å": 0.06, "other_bonds_since_the_reactants": "Ga4–As6 parted"}, {"state": "the surface after the step", "is": "a minimum", "lengths_Å": {"As77–Ga4": 2.42}, "stiff_vibrations_per_cm": [2161, 2165, 2173], "bonded_neighbours_Å": {"Ga4": "As77 2.42, As10 2.45, As11 2.45, As6 2.62", "As77": "H79 1.52, H80 1.52, Ga4 2.42"}, "loewdin_charges_e": {"Ga4": 0.14, "As77": 0.0, "mean of all atoms": 0.03}, "gap_eV": {"r²SCAN+rVV10": 1.04, "HSE06-D3(BJ)": 1.49}, "band_edges_from_the_vacuum_eV": {"r²SCAN+rVV10": {"highest_filled": -4.92, "lowest_empty": -3.89}, "HSE06-D3(BJ)": {"highest_filled": -5.14, "lowest_empty": -3.65}}, "dipole_e_Å": -0.15}, {"state": "the leaving gas", "is": "a molecule of HCl", "lengths_Å": {"H78–Cl76": 1.28}, "stiff_vibrations_per_cm": [2969], "bonded_neighbours_Å": {"Cl76": "H78 1.28", "H78": "Cl76 1.28"}, "loewdin_charges_e": {"Cl76": -0.19, "H78": 0.28, "mean of all atoms": 0.05}, "homo_lumo_gap_eV": {"r²SCAN+rVV10": 7.77, "HSE06-D3(BJ)": 8.29}}]}, "structures": {"about": "Positions in Å of the reacting groups and the atoms that hold them, with the vacuum along +z. The slab is periodic in its plane, so two bonded atoms may be printed a cell apart. The minima and saddles are r²SCAN+rVV10's.", "the path's start": "Ga4 5.69 5.72 16.74; As10 7.10 4.28 15.42; As11 4.27 7.12 15.39; Cl76 6.52 6.63 18.55; As77 4.14 4.27 18.19; H78 4.93 3.75 19.36; H79 3.33 3.07 17.83; H80 3.14 5.10 18.93", "the saddle": "Ga4 5.54 5.55 16.70; As10 7.13 4.28 15.41; As11 4.29 7.13 15.40; Cl76 6.57 6.52 18.73; As77 4.34 4.37 18.48; H78 5.57 5.47 19.24; H79 4.30 2.89 18.22; H80 2.88 4.71 18.38", "the path's end": "Ga4 5.45 5.45 16.75; As10 7.11 4.30 15.42; As11 4.32 7.12 15.43; Cl76 7.04 6.63 18.90; As77 4.36 4.37 18.63; H78 6.35 5.75 19.57; H79 3.96 3.20 17.76; H80 3.07 5.12 18.38"}, "notes_on_the_results": {"doubts": ["The products apart lie below the path's end, so the surface or the molecule has rearranged, and the desorption energy is no plain binding energy.", "In the adsorbed complex, from which the barrier counts, the gas is bonded to Ga2 and not to the reacting site. It binds there by 0.68 eV in r²SCAN+rVV10, so much of that value may be its release, and not the reaction's own barrier."]}, "run_times": ["relaxations with the learned potential PET-MAD and D3(BJ) (76 atoms): 27 s on 8 vCPUs (AMD EPYC).", "search for the step's paths with the learned potential PET-MAD and D3(BJ) (80 atoms): 503 s on 16 vCPUs (AMD EPYC).", "r²SCAN+rVV10 relaxation in our DFT code, with the learned potential PET-MAD choosing the steps, 5 runs (76 to 80 atoms): 89 to 561 s each on 16 vCPUs (AMD EPYC, Intel Xeon).", "r²SCAN+rVV10 single point in our DFT code, with a search for lower electronic states, 8 runs (76 to 80 atoms): 168 to 274 s each on 16 vCPUs (AMD EPYC, Intel Xeon).", "r²SCAN+rVV10 relaxation of a molecule in our DFT code, with the learned potential PET-MAD choosing the steps, 2 runs (2 to 4 atoms): 14 to 21 s each on 8 vCPUs (AMD EPYC).", "r²SCAN+rVV10 single point of a molecule in our DFT code, with a search for lower electronic states, 2 runs (2 to 4 atoms): 15 to 20 s each on 8 vCPUs (AMD EPYC, AMD EPYC 9755).", "r²SCAN+rVV10 search for saddles and their ends in our DFT code, with the learned potential PET-MAD choosing the steps (80 atoms): 3,059 s on 16 vCPUs (Intel Xeon).", "rev-vdW-DF2 single point of a molecule in our DFT code, with a search for lower electronic states, 2 runs (2 to 4 atoms): 11 to 16 s each on 8 vCPUs (AMD EPYC).", "RPBE single point of a molecule in our DFT code, with a search for lower electronic states, 2 runs (2 to 4 atoms): 7 to 9 s each on 8 vCPUs (AMD EPYC).", "HSE06-D3(BJ) single point of a molecule in our DFT code, with a search for lower electronic states, 2 runs (2 to 4 atoms): 12 to 15 s each on 8 vCPUs (AMD EPYC).", "rev-vdW-DF2 single point in our DFT code, with a search for lower electronic states (76 atoms): 403 s on 16 vCPUs (Intel Xeon).", "RPBE single point in our DFT code, with a search for lower electronic states (76 atoms): 142 s on 16 vCPUs (AMD EPYC).", "HSE06-D3(BJ) single point in our DFT code, with a search for lower electronic states (76 atoms): 36 s on one H100.", "rev-vdW-DF2 single points on 4 structures in our DFT code, with a search for lower electronic states (80 atoms): 851 s on 16 vCPUs (Intel Xeon 6975P-C).", "RPBE single points on 4 structures in our DFT code, with a search for lower electronic states (80 atoms): 1,422 s on 16 vCPUs (Intel Xeon).", "HSE06-D3(BJ) single points on 4 structures in our DFT code, with a search for lower electronic states (80 atoms): 3,004 s on 16 vCPUs (AMD EPYC).", "r²SCAN+rVV10 force constants by finite differences in our DFT code, 5 runs (76 to 80 atoms): 682 to 2,651 s each on 16 vCPUs (AMD EPYC, AMD EPYC 9755, Intel Xeon, Intel Xeon Platinum 8124M).", "r²SCAN+rVV10 force constants by finite differences in our DFT code, 2 runs (2 to 4 atoms): 33 to 38 s each on 8 vCPUs (AMD EPYC)."]}